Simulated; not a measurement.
{"formula": "Y5SbP4", "space_group": "R-3m", "property": "phonon-limited electrical resistivity", "method": {"name": "Harmonic phonons and their coupling to the electrons by linear response in PBEsol, with spin–orbit coupling, and then the Boltzmann equation, whose result our own script scales to the converged plasma energy", "program": "dft", "known_error": "In our tests on 16 heavy metals it gave 0.6 to 1.3 times the measured resistivities, and typically 0.85 times."}, "notes": ["Sb and P are ordered here on sites with like surroundings, over which a real sample may mix them at random. The resistivity is the ordered model's. Scattering by disorder is left out, and can far outweigh the phonons', so the disordered alloy's may be many times higher.", "The mesh of phonons stands for a supercell 16 Å wide. The electrons' smearing of 0.4 eV, with which the phonons were calculated, can hide a weak charge-density wave. For the sums over the Fermi surface, the phonons and their coupling were interpolated onto a much denser mesh.", "The resistivity that is given without an axis is the inverse of the conductivity's mean over directions, the mean free path is a mean too, and the plasma energy a root mean square.", "In our tests on 19 superconductors, which were without spin–orbit coupling, λ in PBEsol missed the value inferred from experiment by a factor of 1.4 on average.", "It's in PBEsol since we don't run r²SCAN's linear response with spin–orbit coupling."], "caution": "Some of these results are doubtful; see the notes after them.", "structure": {"cell": {"a": 4.062, "c": 50.703}, "sites": [["Y", "3a", 0, 0, 0], ["Y", "6c", 0, 0, 0.2059], ["Y", "6c", 0, 0, 0.3971], ["Sb", "3b", 0, 0, 0.5], ["P", "6c", 0, 0, 0.0966], ["P", "6c", 0, 0, 0.3012]], "relaxed_in": "r²SCAN", "starting_structure": "a calculated one, made by putting other elements into a structure from the Materials Project or the Crystallography Open Database and relaxing it with the learned potential PET-OMat"}, "values": {"resistivity_300K_microohm_cm": 33, "resistivity_by_axis_300K_microohm_cm": {"a": 24, "c": 140}, "resistivity_rise_300K_percent_per_K": 0.38, "resistivity_77K_microohm_cm": 4.5, "resistivity_of_8nm_wire_along_best_of_three_axes_300K_microohm_cm": 55, "current_weighted_mean_free_path_300K_nm": 15, "drude_lifetime_300K_fs": 24, "electronic_thermal_conductivity_by_wiedemann_franz_300K_W_per_m_K": 22, "plasma_energy_eV": 2.5, "plasma_energy_by_axis_eV": {"a": 3.0, "c": 1.1}, "root_mean_square_fermi_speed_1e6_m_per_s": 0.57, "states_of_both_spins_at_fermi_level_per_eV_per_atom": 0.17, "electron_phonon_coupling_lambda": 0.17, "transport_electron_phonon_coupling": 0.19, "phonon_energy_below_which_half_of_the_transport_coupling_lies_meV": 18, "phonon_energy_below_which_half_of_the_resistivity_at_77K_lies_meV": 13}, "ground_state": {"method": "r²SCAN", "program": "dft", "energy_above_hull_meV_per_atom": 20, "magnetic_order": "none"}, "notes_on_the_results": {"notes": ["The values aren't for the structure given, but for the one to which it relaxes again in PBEsol without spin–orbit coupling, where its volume is 4.1% smaller.", "In μΩ cm, the resistivity is 1207 times the transport coupling, λ_tr, over the square of the plasma energy in eV, times 0.93 for how fully 300 K excites the phonons, and times 0.96 for the rest: the current favours the states that scatter least, and the bands change within kT of the Fermi level. The rise with temperature and the value at 77 K are by Ziman's formula, which at 77 K lay 10 to 80% above the full Boltzmann equation in our tests.", "The wire is a square one along a, the best of three directions at right angles, whose walls scatter every electron diffusely. Wires in other directions may differ: in our two tests on cubic metals, they gave up to 7% more in NiAl, and about twice as much in ReO₃.", "The mean free path isn't scaled to the converged plasma energy, and its convergence with the mesh for the Fermi surface wasn't checked. With an eighth of the points on the mesh for the Fermi surface, the resistivity comes out within 1%, and the wire's differs by under 1%. The full mesh's density of states is within 3% of the converged one. The phonons' own mesh wasn't refined. At q = (0, 0, 1.5) and q = (0.5, 0, 0.5) in the reciprocal axes of the cell that is given, where a distortion would double the primitive cell, the phonons are merely interpolated, so an instability there could be missed."]}, "run_times": {"this_property": ["PBEsol single point, 2 runs (10 atoms): 6 s (49 k-points) and 12 s (400 k-points) on 4 vCPUs (Intel Xeon).", "PBEsol relaxation (10 atoms, 196 k-points, 5 steps): 13 s on 4 vCPUs (Intel Xeon).", "PBEsol+SOC DFPT electron–phonon coupling with its ground state, Boltzmann resistivity and Eliashberg equations (10 atoms, 128 k-points, 16-point q-mesh, 3,456-point fine k- and q-mesh): 59 min on 60 vCPUs (Intel Xeon).", "Together these used 59 vCPU-hours."]}}